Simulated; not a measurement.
{"formula": "Hf3Ir2Ga3", "space_group": "P-62m", "property": "optical response and colour of a metal", "method": {"name": "r²SCAN", "program": "dft", "known_error": "In our tests on 21 metals, its reflectance near 633 nm missed the measured one by 4 percentage points in the median, but by 19 to 28 in copper, TiN and AuAl₂, and in an earlier test by 38 in VN."}, "notes": ["The spectrum is that of independent particles, without local fields or spin–orbit coupling. The free electrons' damping isn't calculated, but taken as 0.1 eV. The transitions between bands are smeared by 0.1 eV, and their lifetimes, which would smooth peaks and dips, are left out.", "A reflectance is a flat surface's at normal incidence, and the colour is that of its mirror reflection in daylight. They and ε are means over polarisations. The film is free-standing and has that mean ε, and the sunlight is AM1.5G. The sphere is far smaller than the wavelength, and a value for a range is a mean over photon energy. The dip is the lowest clear local minimum from 390 to 750 nm, and its place is only rough.", "The lowest plasmon is taken as the first energy at which ε₁ rises through zero with an ε₂ under 2, or under 5 if that zero is sharp. The strongest peak of energy loss can lie far higher. Over 8 eV ε₁ often grazes zero, so the plasmon can be many eV wide, and another zero could have counted. Its energy hasn't been tested against measurement."], "values": {"unscreened_plasma_energy_of_free_electrons_eV": 3.66, "least_unscreened_plasma_energy_over_polarisations_eV": 2.85, "polarisation_of_plasmon_and_onset": "along c", "lowest_plasmon_eV": 17.7, "interband_onset_eV": null, "reflectance_percent": {"450 nm": 52, "550 nm": 56, "633 nm": 56, "650 nm": 56}, "permittivity_at_633_nm": {"ε1": -0.43, "ε2": 22}, "dip_in_reflectance": {"wavelength_nm": 400, "reflectance_percent": 48}, "interband_ε2": {"0.5 eV": 59, "0.75 eV": 58, "1 eV": 58, "1.25 eV": 49, "1.5 eV": 36, "2 eV": 22, "3 eV": 16, "5 eV": 12}, "plasmonic_quality_−ε1/ε2_at_633_nm": 0.02, "colour_CIELAB": {"L*": 79, "a*": -1, "b*": 4, "C*": 4}, "sunlight_absorbed_by_an_opaque_piece_percent": 39, "daylight_through_a_10_nm_film_percent": 21, "width_of_hyperbolic_range_eV": 0.0, "absorption_of_a_small_sphere_in_water_um2_per_um3": {"400 to 700 nm": 14, "700 to 1350 nm": 3.8}, "mean_interband_ε2_from_800_to_2500_nm": 52}, "structure": {"cell": {"a": 7.193, "c": 3.19}, "sites": [["Hf", "3f", 0.4051, 0, 0], ["Ir", "2d", "1/3", "2/3", 0.5], ["Ga", "3g", 0.7686, 0, 0.5]], "relaxed_in": "r²SCAN", "starting_structure": "a calculated one from the Alexandria database"}, "ground_state": {"method": "r²SCAN", "program": "dft", "energy_above_hull_meV_per_atom": 108, "magnetic_order": "none"}, "notes_on_the_results": {"notes": ["The free electrons' plasma energy is 3.66 eV (2.9 across c and 4.9 along c). The plasmon is given for light polarised along c, where the crystal conducts best. That polarisation's ε₁ first rises through zero at 0.74 eV, but with an ε₂ of 37 that is too damped to count as a plasmon. The lowest zero that is sharp, or has little loss, is the plasmon at 17.70 eV.", "For light polarised along c, the ε₂ of the transitions between bands is already over 1 at 0.3 eV, the lowest energy that is looked at, so no onset is given. A clear window, in which it stays under 1 just above the plasmon, is looked for only where the plasmon lies under 5 eV.", "At 633 nm, depending on the polarisation, it reflects 57% across c and 54% along c, a contrast of 2 points by the unrounded values.", "The absorption of a small sphere of it in water has no strong, clear peak between 0.5 and 5 eV, but rises to 45 μm² per μm³ by 5 eV. The sphere's plasmon needs ε₁ near −3.5 and a small ε₂.", "From 0.31 eV to 0.74 eV, ε₁ is negative for one polarisation and positive for another, and that is the widest of several such stretches. But to count as hyperbolic it has to be larger in size than ε₂ in both, and no such range is 0.05 eV wide. Within that stretch it comes nearest at 0.44 eV, where ε is 41 + 66i across c and −82 + 80i along c."]}, "run_times": {"this_property": ["r²SCAN single point with independent-particle optics (8 atoms, 504 k-points, 146 bands, k·p interpolation between the k-points): 2.8 min on 4 vCPUs (Intel Xeon)."]}}